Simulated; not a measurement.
{"formula": "Ca2RhPt3Sb4", "space_group": "P-4m2", "property": "Mössbauer parameters", "of": {"nucleus": "121Sb"}, "method": {"name": "r²SCAN", "program": "dft", "known_error": "In our tests its isomer shifts missed 16 measured ones by 0.5 mm/s on average, and its quadrupole couplings missed 83 measured ones of various elements, three of them Sb's, by 10% in the median."}, "notes": ["The parameters are for atoms at rest. Velocities are for the γ ray of 37.13 keV. The coupling is eQVzz, for the ground level's tabulated quadrupole moment Q of −543 mb (Stone, IAEA, INDC(NDS)-0833, 2021). A site's number counts its element's sites in the structure's order.", "The isomer shift is against InSb, from the density at the nucleus by a straight line that is fitted to the measured shifts of 16 sites. In our tests that line put InSb itself at +0.47 mm/s, and not at zero. How well it ranks similar crystals hasn't been tested.", "Spin–orbit coupling is left out, which can move the gradients at and beside Pt and Sb. In our tests it moved some heavy elements' by next to nothing, and Bi's in Bi₂Se₃ by over half."], "structure": {"cell": {"a": 4.57, "c": 10.719}, "sites": [["Ca", "2g", 0, 0.5, 0.2351], ["Rh", "1a", 0, 0, 0], ["Pt", "1b", 0.5, 0.5, 0], ["Pt", "2g", 0, 0.5, 0.6328], ["Sb", "1c", 0.5, 0.5, 0.5], ["Sb", "1d", 0, 0, 0.5], ["Sb", "2g", 0, 0.5, 0.8741]], "relaxed_in": "r²SCAN", "starting_structure": "a calculated one from the Alexandria database"}, "values": {"sites": {"Sb1": {"isomer_shift_mm_per_s": -0.7, "quadrupole_coupling_mm_per_s": 6.01, "Vzz_1e21_V_per_m2": -13.7, "asymmetry": 0, "Vzz_axis": "along c"}, "Sb2": {"isomer_shift_mm_per_s": -0.63, "quadrupole_coupling_mm_per_s": 5.82, "Vzz_1e21_V_per_m2": -13.3, "asymmetry": 0, "Vzz_axis": "along c"}, "Sb3": {"isomer_shift_mm_per_s": 2.19, "quadrupole_coupling_mm_per_s": -1.77, "Vzz_1e21_V_per_m2": 4.05, "asymmetry": 0.6, "Vzz_axis": "at right angles to c"}}, "mean_isomer_shift_mm_per_s": 0.76}, "ground_state": {"method": "r²SCAN", "program": "dft", "energy_above_hull_meV_per_atom": 105, "magnetic_order": "none"}, "notes_on_the_results": {"notes": ["By Löwdin's projections, Sb1's valence shell holds 1.70 s and 3.39 p electrons, of which the p orbital along the axis of Vzz holds 1.28 electrons, and the two across it 1.05 each on average; Sb2's valence shell holds 1.70 s and 3.40 p electrons, of which the p orbital along the axis of Vzz holds 1.28 electrons, and the two across it 1.06 each on average; Sb3's valence shell holds 1.55 s and 3.57 p electrons, of which the p orbital along the axis of Vzz holds 1.20 electrons, and the two across it 1.18 each on average. These counts move charge from anions to cations, so they compare only between sites with like neighbours, and to about 0.03 electron. In our tests such counts followed large changes of a gradient, but not always those of about 10%. In a few test crystals an s electron was worth about −19 mm/s of shift, and a p electron +1."]}, "run_times": {"this_property": ["r²SCAN single point with electric field gradients (10 atoms, 1,690 k-points): 47 s on 16 vCPUs (Intel Xeon).", "r²SCAN single point with electric field gradients (10 atoms, 784 k-points): 1.9 min on 4 vCPUs (Intel Xeon).", "r²SCAN single point (10 atoms, 384 k-points): 70 s on 4 vCPUs (Intel Xeon).", "Together these used 25 vCPU-minutes."]}}